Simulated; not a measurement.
{"material": "amorphous P₀.₈Hf₀.₂O₁.₇₅N₀.₄₄ on 3C-SiC", "family": "amorphous insulators on silicon, germanium and other cubic channels", "design": {"channel": "3C-SiC", "host": "P", "guest": "Hf", "share": 0.2, "nitrogen": 0.2}, "what": "one cell of amorphous P₀.₈Hf₀.₂O₁.₇₅N₀.₄₄", "formula": "Hf7N16O60P28", "method": "Quenched from the melt with the learned potential PET-MAD, which also gave the vibrations, and relaxed with its cell in r²SCAN (our DFT code). The gap with vibrations is from one snapshot, so its difference from the gap at rest is noisy. A gap is at Γ. It passes over one filled level for every 20 anions, and up to as many empty ones that are spread over fewer than ten atoms. The optical permittivity is from r²SCAN in VASP.", "check_against_measurements": {"summary": "This method failed its check, against internal photoemission from one group on 12 channels and photoemission from seven groups on silicon. Between channels, a change in the insulator's conduction edge over the channel's valence edge was 0.68 eV off (root mean square), where 0.5 was allowed and predicting no change gives 0.70. A change of insulator was 0.69 eV off for electrons, against 0.64, and 0.87 for holes, against 0.92. Without silica, both were about twice as far off as predicting no change. Against internal photoemission, the conduction edges of insulators other than silica lay 0.5 eV too low on silicon, on average, and 0.5 eV too high on germanium. Barriers for holes were 0.7 eV too high on average, and Al₂O₃'s and HfO₂'s on silicon 0.9 to 2.3 eV too high. Nine of the alloy channels weren't compared, SiGe among them. The channel's gap, which the barrier for electrons subtracts, is unchecked, as are the density, the permittivity and the bonds.", "properties": {}}, "caveats": ["By our own rule, a cell is partly crystallised if its cations' strongest Bragg peak is over half a perfect crystal's. Glassy ones have 0.15 to 0.4 of it, and some lie between.", "The hybrid's gaps of these glasses can miss those of real films by about 2 eV either way. Silica's is 9.9 eV against a measured 8.9 (Afanas'ev and Stesmans, 2000)."], "quench_ps": 14.1, "partly_crystallised": false, "density_g_cm3": 3.018, "optical_permittivity_zz": 2.469, "gap_ev": {"r2scan": 4.437, "hse06": 5.513, "dielectric_dependent_pbe0": 7.775, "dielectric_dependent_pbe0_with_vibrations": 7.72}, "cations": {"Hf": {"anions_around": 6.143, "median_bond_angstrom": 2.085}, "P": {"anions_around": 3.929, "median_bond_angstrom": 1.568}}, "largest_force_left_ev_angstrom": 0.028, "structure_from_learned_potential": {"lattice_angstrom": [[12.255, 0.0, 0.0], [0.0, 12.255, 0.0], [0.0, 0.0, 12.255]], "sites_fractional": [["O", 0.0932, 0.8552, 0.2996], ["O", 0.1975, 0.217, 0.2018], ["O", 0.7354, 0.2936, 0.5016], ["N", 0.5832, 0.4017, 0.6033], ["P", 0.502, 0.309, 0.8364], ["P", 0.6684, 0.1763, 0.501], ["Hf", 0.876, 0.0484, 0.4264], ["P", 0.8521, 0.8022, 0.9203], ["O", 0.5111, 0.1834, 0.8679], ["O", 0.0561, 0.4699, 0.448], ["N", 0.7063, 0.437, 0.1982], ["P", 0.4497, 0.6282, 0.69], ["O", 0.1771, 0.4051, 0.2897], ["O", 0.2636, 0.5195, 0.4321], ["O", 0.2317, 0.009, 0.2998], ["P", 0.224, 0.7944, 0.8644], ["Hf", 0.3187, 0.6595, 0.5052], ["O", 0.0079, 0.6055, 0.6886], ["O", 0.1665, 0.9504, 0.472], ["P", 0.5059, 0.2983, 0.6042], ["O", 0.7558, 0.098, 0.5408], ["P", 0.7329, 0.6741, 0.2009], ["O", 0.3976, 0.5482, 0.6106], ["P", 0.099, 0.6809, 0.6908], ["O", 0.4065, 0.3259, 0.5234], ["O", 0.0242, 0.0358, 0.3474], ["P", 0.8281, 0.4858, 0.1719], ["O", 0.1922, 0.7319, 0.4256], ["O", 0.3876, 0.8401, 0.4045], ["N", 0.8431, 0.6061, 0.2169], ["O", 0.484, 0.9092, 0.7437], ["O", 0.9513, 0.9458, 0.5408], ["N", 0.5626, 0.1871, 0.5752], ["P", 0.6209, 0.4933, 0.277], ["O", 0.3207, 0.3775, 0.1481], ["O", 0.7714, 0.9319, 0.3841], ["N", 0.2946, 0.7228, 0.9461], ["O", 0.8085, 0.3194, 0.8984], ["O", 0.2026, 0.6571, 0.6291], ["P", 0.8902, 0.411, 0.9379], ["P", 0.6173, 0.2093, 0.1137], ["P", 0.6766, 0.414, 0.5125], ["O", 0.8966, 0.3928, 0.2207], ["O", 0.4441, 0.2955, 0.7184], ["O", 0.3981, 0.6051, 0.8072], ["O", 0.6445, 0.6182, 0.29], ["O", 0.7882, 0.6364, 0.7209], ["N", 0.2796, 0.8617, 0.7718], ["P", 0.3139, 0.27, 0.4552], ["N", 0.8343, 0.4241, 0.818], ["P", 0.1661, 0.4451, 0.4143], ["P", 0.8046, 0.7584, 0.7147], ["O", 0.6531, 0.1428, 0.0065], ["O", 0.1308, 0.7163, 0.811], ["N", 0.6471, 0.4239, 0.3868], ["O", 0.9386, 0.855, 0.9974], ["O", 0.5057, 0.7477, 0.9081], ["P", 0.0887, 0.738, 0.3583], ["Hf", 0.6971, 0.5011, 0.7374], ["O", 0.0033, 0.392, 0.9671], ["O", 0.4683, 0.0516, 0.3654], ["P", 0.6835, 0.8766, 0.3133], ["P", 0.7484, 0.598, 0.9919], ["O", 0.0594, 0.8021, 0.638], ["N", 0.6475, 0.1639, 0.3708], ["O", 0.6077, 0.366, 0.8192], ["P", 0.5646, 0.0888, 0.2976], ["O", 0.4773, 0.7718, 0.2269], ["N", 0.6779, 0.6497, 0.0844], ["N", 0.533, 0.1497, 0.1889], ["P", 0.1277, 0.9683, 0.3541], ["P", 0.0589, 0.9194, 0.0118], ["O", 0.521, 0.9929, 0.9547], ["O", 0.6939, 0.8168, 0.7213], ["Hf", 0.5999, 0.8732, 0.8507], ["O", 0.5931, 0.8262, 0.3909], ["O", 0.3046, 0.1537, 0.4858], ["O", 0.0617, 0.6527, 0.2821], ["P", 0.4765, 0.7695, 0.3459], ["Hf", 0.4522, 0.4336, 0.0755], ["O", 0.567, 0.3141, 0.0684], ["Hf", 0.7727, 0.2993, 0.3018], ["P", 0.2522, 0.3162, 0.2339], ["P", 0.3794, 0.8635, 0.6919], ["O", 0.7395, 0.8494, 0.9453], ["O", 0.8549, 0.7775, 0.5946], ["N", 0.889, 0.8088, 0.7982], ["O", 0.8479, 0.6772, 0.9563], ["P", 0.4077, 0.6705, 0.9223], ["O", 0.4245, 0.3626, 0.9147], ["N", 0.4117, 0.7439, 0.6387], ["P", 0.9674, 0.8251, 0.556], ["N", 0.7373, 0.7983, 0.2319], ["N", 0.8258, 0.4907, 0.0317], ["O", 0.2063, 0.331, 0.4786], ["O", 0.6262, 0.9788, 0.2559], ["Hf", 0.3306, 0.9892, 0.4426], ["O", 0.5066, 0.4769, 0.229], ["O", 0.7554, 0.4899, 0.5679], ["O", 0.9889, 0.7623, 0.4477], ["O", 0.8757, 0.1921, 0.3611], ["O", 0.7305, 0.2214, 0.1646], ["O", 0.4345, 0.5784, 0.0042], ["O", 0.3547, 0.9411, 0.5963], ["P", 0.5872, 0.0877, 0.9121], ["O", 0.3435, 0.2938, 0.3335], ["O", 0.6613, 0.0416, 0.8261], ["O", 0.5708, 0.61, 0.7046], ["O", 0.46, 0.6615, 0.4083], ["O", 0.6787, 0.5682, 0.8953], ["N", 0.1488, 0.8732, 0.9408]]}, "structure_after_r2scan": {"lattice_angstrom": [[12.196, -0.01, 0.144], [-0.01, 12.208, 0.094], [0.144, 0.094, 12.201]], "sites_fractional": [["O", 0.1048, 0.8483, 0.29], ["O", 0.192, 0.2221, 0.2077], ["O", 0.7345, 0.2898, 0.5026], ["N", 0.5792, 0.399, 0.6035], ["P", 0.4992, 0.3103, 0.8394], ["P", 0.6659, 0.1727, 0.5018], ["Hf", 0.8774, 0.0465, 0.426], ["P", 0.8488, 0.8053, 0.9154], ["O", 0.5079, 0.1857, 0.8763], ["O", 0.0536, 0.4717, 0.4592], ["N", 0.7128, 0.4366, 0.1993], ["P", 0.4485, 0.6286, 0.6931], ["O", 0.1763, 0.4099, 0.2969], ["O", 0.2638, 0.5162, 0.4415], ["O", 0.2344, 0.0097, 0.2922], ["P", 0.2208, 0.799, 0.867], ["Hf", 0.3198, 0.6588, 0.5077], ["O", 0.008, 0.6041, 0.6992], ["O", 0.164, 0.9444, 0.4642], ["P", 0.5016, 0.2953, 0.6065], ["O", 0.7521, 0.0925, 0.5405], ["P", 0.7375, 0.6735, 0.1986], ["O", 0.3963, 0.5482, 0.6159], ["P", 0.0981, 0.6818, 0.6967], ["O", 0.3999, 0.3219, 0.5293], ["O", 0.0222, 0.0245, 0.3369], ["P", 0.8349, 0.4854, 0.168], ["O", 0.1928, 0.7274, 0.427], ["O", 0.3868, 0.8356, 0.403], ["N", 0.8489, 0.6065, 0.2104], ["O", 0.4833, 0.915, 0.7398], ["O", 0.9536, 0.9497, 0.5435], ["N", 0.5577, 0.1839, 0.5757], ["P", 0.6246, 0.4923, 0.2773], ["O", 0.3212, 0.3805, 0.1525], ["O", 0.7738, 0.9309, 0.3813], ["N", 0.2896, 0.728, 0.9504], ["O", 0.8065, 0.3169, 0.9], ["O", 0.2036, 0.6587, 0.6351], ["P", 0.8925, 0.4062, 0.9335], ["P", 0.6219, 0.2126, 0.112], ["P", 0.675, 0.4108, 0.5129], ["O", 0.9038, 0.3923, 0.2159], ["O", 0.4406, 0.2935, 0.7235], ["O", 0.3926, 0.608, 0.8114], ["O", 0.6514, 0.6167, 0.2924], ["O", 0.7867, 0.6378, 0.7186], ["N", 0.2793, 0.8631, 0.7712], ["P", 0.3091, 0.2673, 0.4599], ["N", 0.8353, 0.4213, 0.8151], ["P", 0.1638, 0.4452, 0.4232], ["P", 0.8015, 0.7605, 0.7112], ["O", 0.6562, 0.1445, 0.0052], ["O", 0.1273, 0.7211, 0.8158], ["N", 0.6454, 0.4203, 0.3873], ["O", 0.9332, 0.8606, 0.9911], ["O", 0.5016, 0.7505, 0.9069], ["P", 0.0922, 0.735, 0.3572], ["Hf", 0.6982, 0.4999, 0.7372], ["O", 0.0055, 0.3833, 0.9606], ["O", 0.4702, 0.0494, 0.3652], ["P", 0.6866, 0.8763, 0.3106], ["P", 0.7511, 0.5973, 0.9897], ["O", 0.0587, 0.8008, 0.6372], ["N", 0.6489, 0.1632, 0.3702], ["O", 0.6067, 0.3654, 0.8188], ["P", 0.5677, 0.089, 0.2965], ["O", 0.4819, 0.7702, 0.2252], ["N", 0.6804, 0.6478, 0.0845], ["N", 0.5355, 0.1523, 0.1887], ["P", 0.1299, 0.9634, 0.3447], ["P", 0.0513, 0.93, 0.0061], ["O", 0.5212, 0.9939, 0.9589], ["O", 0.69, 0.8181, 0.7179], ["Hf", 0.5962, 0.8768, 0.8485], ["O", 0.5945, 0.8246, 0.3894], ["O", 0.2996, 0.1491, 0.4875], ["O", 0.0633, 0.646, 0.287], ["P", 0.479, 0.7667, 0.3447], ["Hf", 0.4535, 0.4361, 0.0774], ["O", 0.5727, 0.3192, 0.0673], ["Hf", 0.7765, 0.298, 0.3013], ["P", 0.2495, 0.3196, 0.2395], ["P", 0.3805, 0.8655, 0.6896], ["O", 0.7347, 0.8497, 0.9422], ["O", 0.8544, 0.7788, 0.5902], ["N", 0.8857, 0.8135, 0.792], ["O", 0.8486, 0.6796, 0.951], ["P", 0.4025, 0.6735, 0.9248], ["O", 0.4226, 0.3666, 0.9185], ["N", 0.4144, 0.7453, 0.6391], ["P", 0.9691, 0.8276, 0.555], ["N", 0.7411, 0.7982, 0.2283], ["N", 0.8322, 0.491, 0.0275], ["O", 0.2001, 0.327, 0.4844], ["O", 0.6307, 0.9799, 0.2536], ["Hf", 0.3295, 0.987, 0.4379], ["O", 0.511, 0.4789, 0.2282], ["O", 0.7553, 0.4861, 0.5653], ["O", 0.9912, 0.7695, 0.4441], ["O", 0.8799, 0.1913, 0.3606], ["O", 0.7349, 0.223, 0.1628], ["O", 0.4294, 0.5824, 0.0093], ["O", 0.3541, 0.9412, 0.5917], ["P", 0.5872, 0.0899, 0.9142], ["O", 0.3408, 0.2943, 0.3377], ["O", 0.6595, 0.0472, 0.8235], ["O", 0.569, 0.6073, 0.7089], ["O", 0.4626, 0.6577, 0.4081], ["O", 0.6793, 0.5663, 0.8964], ["N", 0.147, 0.8824, 0.9417]]}, "run_times": ["r²SCAN and HSE06 on the channel's crystal in our DFT code (8 atoms): 9 s on 16 vCPUs (AMD EPYC).", "melt, quench and vibrations of the glass with PET-MAD, 6 runs (111 atoms): 1,717 to 2,786 s each on 4 vCPUs (AMD EPYC).", "r²SCAN relaxation of the glass in our DFT code, 4 runs (111 atoms): 376 to 580 s each on 16 vCPUs (AMD EPYC).", "levels of the glass in our DFT code, once with HSE06 and twice with dielectric-dependent PBE0, 4 runs (111 atoms): 298 to 375 s each on 16 vCPUs (AMD EPYC, Intel Xeon).", "r²SCAN relaxation of the glass in our DFT code, with no result, 2 runs: 558 to 807 s each on 16 vCPUs (AMD EPYC).", "melt and quench of the insulator on the channel with PET-MAD, 10 runs (244 atoms): 829 to 1,654 s each on 16 vCPUs (AMD EPYC, Intel Xeon).", "r²SCAN relaxation of the stack in our DFT code, 10 runs (244 atoms): 167 to 463 s each on 16 vCPUs (AMD EPYC, Intel Xeon)."]}